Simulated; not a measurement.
{"reaction": "ZnCl2 + NH3 → ZnCl(NH2) + HCl", "what": "Exchange of Cl in zinc dichloride with NH3, in the gas", "ligands": {"NH2": "amido"}, "about": "Each species is calculated as one uncharged molecule in vacuum, in its lowest form found, whatever its form in a real solid, liquid or vapour. Molecules are chosen to fill series, and some have never been made.", "series": ["Exchange of Cl in MCl2 with NH3, in the gas", "Exchange of X in ZnX2 with NH3, in the gas", "Exchange of Cl in ZnCl2 with a co-reactant, in the gas"], "method": {"program": "The DFT code, in Gaussian basis sets, with all electrons and scalar relativity (X2C).", "structures": "Shapes, conformers and spins were searched with the learned potential OrbMol-v2. The lowest few of each spin were then relaxed in PBE0-D3(BJ), which also gave the harmonic vibrations. That used x2c-TZVPPall on C and H, and the energies' basis on other atoms.", "energies": "Single points on those structures, each with a search for lower electronic states, in x2c-TZVPPall (quadruple zeta from K on) with added diffuse functions, and with no counterpoise correction. Open shells are unrestricted, and so is a singlet where that lowers it. Each species has the spin that is lowest in ωB97M-V, which is the main method. ωB97M(2) is a double hybrid.", "CCSD(T)": "On restricted Hartree–Fock orbitals, in x2c-TZVPPall, plus MP2's change on going to x2c-QZVPPall with added diffuse functions. Hf to Hg instead have cc-pwCVTZ-PP and cc-pwCVQZ-PP, with core potentials. The valence is correlated, with any shells just under it, and the rest is frozen. It isn't extrapolated to a complete basis.", "thermal_terms": "An ideal gas at 1 bar, of rigid rotors with PBE0-D3(BJ)'s unscaled harmonic vibrations. The entropy of modes under about 100 cm⁻¹ is damped by Grimme's formula. Only one conformer counts, so entropies and free energies of floppy molecules are rough. All the methods share these terms, and the spin–orbit shift.", "charges_and_bond_orders": "Intrinsic charges and spin populations come from the DFT code's own form of intrinsic atomic orbitals, and bond orders are Wiberg–Mayer indices in similar orbitals.", "spin_orbit_coupling": "Only degenerate radicals' first-order lowering is counted, from their PBE0 orbitals, or for a free atom from the DFT code's built-in PBE atom."}, "check_against_measurements": "This reaction counts as unchecked, as the check had too few cases like it. On 30 measured exchange enthalpies (nearly all the mean, per ligand, of replacing all of a centre's halides, methyls or hydrides with HF or water), ωB97M-V is off by a mean of 5 kJ/mol (11%), and passes the marks that were set beforehand.", "check_of_the_search": "Of 139 random reactions that were searched again, with 2.5 times the effort and other random starts, 0 of 263 species and 2 of 32 saddles came out over 4 kJ/mol lower. The largest fall in a barrier was 41 kJ/mol (13%). The reaction enthalpies moved by a mean of 0.1 kJ/mol (0.04%). That leaves out 1 whose repeat hadn't ended.", "products_less_reactants": {"enthalpy_at_298_K_kJ_per_mol": {"ωB97M-V": 102.5, "PBE0-D3(BJ)": 104.2, "r²SCAN-D4": 101.6, "ωB97M(2)": 99.1, "CCSD(T)": 96.0}, "agreement": "The 5 values agree on its sign. They span 8 kJ/mol, or 8% of ωB97M-V's.", "its_parts_kJ_per_mol": {"ωB97M-V electronic energy": 113.3, "spin–orbit shift": 0.0, "PBE0-D3(BJ) zero-point energy": -10.9, "heating to 298 K": 0.1}, "PBE0-D3(BJ)_entropy_at_298_K_J_per_mol_K": 15, "ωB97M-V_Gibbs_energy_at_1_bar_kJ_per_mol": {"298 K": 98, "500 K": 94, "700 K": 90}, "D3(BJ)_dispersion's_part_of_PBE0's_value_kJ_per_mol": 0.0}, "barrier": {"path": "One step, in the reactant's spin, in which one molecule of the co-reactant binds to the centre, and passes a hydrogen to the leaving ligand's donor atom. No other mechanism was searched, and one may be faster. Any complex of the two reactants isn't calculated here. Where a Lewis acid meets a base such as NH3 or H2O, the barrier from their complex can be higher by 100 kJ/mol or more.", "no_result": "The learned potential OrbMol-v2 found a saddle point, but neither PBE0-D3(BJ) nor ωB97M-V gave one from it that joins these reactants and products. That doesn't show that there is none."}, "species": [{"species": "ZnCl2", "name": "zinc dichloride", "formula": "Cl2Zn", "spin": "singlet", "starts_relaxed": {"by the learned potential": 8, "by DFT, until clearly higher": 3}, "in_PBE0-D3(BJ)": {"bonds_to_the_centre": [{"ligand": "Cl", "count": 2, "distances_Å": {"Zn–Cl": 2.066}, "bond_order": 0.51, "relaxed_force_constant_N_per_m": 273, "ligand's_intrinsic_charge_e": -0.67}], "angles_degrees": {"Cl–Zn–Cl": [180]}, "centre's_charge_e": {"intrinsic": 1.34, "Bader": 1.11}, "dipole_moment_D": 0.0, "highest_filled_level_eV": -9.17, "orbital_gap_eV": 7.49, "zero_point_energy_kJ_per_mol": 6.6, "entropy_at_298_K_J_per_mol_K": 274, "strongest_harmonic_infrared_bands_[cm⁻¹,km/mol]": [[109, 24], [519, 76]], "atoms_Å": "Zn 0.000 0.000 0.000; Cl 1.932 -0.176 0.710; Cl -1.933 0.175 -0.709"}}, {"species": "NH3", "name": "ammonia", "formula": "H3N", "smiles": "N", "spin": "singlet"}, {"species": "ZnCl(NH2)", "name": "amidochlorozinc", "formula": "H2ClNZn", "spin": "singlet", "starts_relaxed": {"by the learned potential": 24, "by DFT, until clearly higher": 3}, "in_PBE0-D3(BJ)": {"bonds_to_the_centre": [{"ligand": "Cl", "count": 1, "distances_Å": {"Zn–Cl": 2.074}, "bond_order": 0.48, "relaxed_force_constant_N_per_m": 261, "ligand's_intrinsic_charge_e": -0.69}, {"ligand": "NH2", "count": 1, "distances_Å": {"Zn–N": 1.801}, "bond_order": 0.59, "relaxed_force_constant_N_per_m": 307, "ligand's_intrinsic_charge_e": -0.64}], "angles_degrees": {"Cl–Zn–N": [176]}, "centre's_charge_e": {"intrinsic": 1.33, "Bader": 1.08}, "dipole_moment_D": 2.26, "highest_filled_level_eV": -7.48, "orbital_gap_eV": 6.38, "zero_point_energy_kJ_per_mol": 68.4, "entropy_at_298_K_J_per_mol_K": 295, "strongest_harmonic_infrared_bands_[cm⁻¹,km/mol]": [[412, 12], [476, 132], [701, 53], [788, 19], [3654, 18]], "atoms_Å": "Zn 0.000 0.000 0.000; Cl -1.628 1.270 -0.195; N 1.467 -1.044 0.054; H 1.306 -2.033 -0.071; H 2.058 -0.929 0.866"}}, {"species": "HCl", "name": "hydrogen chloride", "formula": "HCl", "smiles": "Cl", "spin": "singlet"}], "run_times": ["search over shapes, conformers and spins, with the learned potential OrbMol-v2, 4 runs (2 to 5 atoms): 9 to 16 s each on 4 vCPUs (AMD EPYC, Intel Xeon).", "PBE0-D3(BJ) relaxations and vibrations, in the DFT code, 4 runs (2 to 5 atoms): 4 to 71 s each on 4 vCPUs (AMD EPYC).", "single points in four functionals, with PBE0's charges and bond orders, in the DFT code, 4 runs (2 to 5 atoms): 8 to 36 s each on 4 vCPUs (AMD EPYC).", "CCSD(T) in a triple-zeta basis, and MP2 in a quadruple-zeta one, in the DFT code, 3 runs (2 to 4 atoms): 3 to 9 s each on 4 vCPUs (AMD EPYC).", "CCSD(T) in a triple-zeta basis, and MP2 in a quadruple-zeta one, in the DFT code (5 atoms): 13 s on 8 vCPUs (AMD EPYC).", "search for the saddle point, with the learned potential OrbMol-v2 (7 atoms): 155 s on 4 vCPUs (Intel Xeon).", "PBE0-D3(BJ) saddle search and vibrations, in the DFT code (7 atoms): 238 s on 4 vCPUs (AMD EPYC).", "ωB97M-V saddle search, relaxations and vibrations, in the DFT code (7 atoms): 195 s on 8 vCPUs (AMD EPYC)."]}